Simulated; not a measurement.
{"formula": "LaGa4Am3O12", "space_group": "Pm", "property": "magnetic ground state among collinear orders", "method": {"name": "r²SCAN", "program": "dft", "known_error": "On compounds of Ce, Yb and the actinides in our tests, it told rightly whether a magnet has a net moment or is an antiferromagnet in 29 of 41, and gave moments to 30 of 43 that have no magnetic order."}, "notes": ["The moments are spins alone, and a site's is that within a sphere whose radius is about 0.4 of its atom's shortest bond.", "A label such as Am1 counts that element's sites, in the structure's order.", "The values with spin–orbit coupling rest on a further run, with no atom moved and the spins started along c. All the others leave it out.", "Nearly all the compounds of Am from which the hull is built are copies of like elements' compounds, so a missing competing phase is likelier than usual.", "A partly filled 5f shell has several states in r²SCAN, and a calculation can end in one that is up to 0.1 eV per atom above the lowest, with another gap and another ranking of the magnetic orders. In our tests against measurement, r²SCAN bound trivalent americium too weakly, by about 0.8 eV for each Am atom, and tetravalent by 0.4. So it can make americium divalent where it really isn't.", "The moments on americium are the spins alone, without the orbital moment. In trivalent americium, the usual kind, the orbital moment cancels the spin, so americium may really have no moment.", "r²SCAN puts the filled 5f levels of americium too high and the empty ones too low, so the real gap may be much wider than r²SCAN's, as it was by 1.5 to 2 eV in our tests of three dioxides."], "caution": "Some of these results are doubtful; see the notes after them.", "values": {"magnetic_order": "ferromagnetic", "kind_of_order_is_decided_in_this_method": true, "net_moment_μB_per_formula_unit": 18.0, "magnetisation_T": 0.91, "site_moments_μB": {"Am1": 5.48, "Am2": 5.47, "Am3": 5.48, "O6": -0.03}, "with_spin_orbit": {"sizes_of_spin_moments_μB": {"Am": 5.29}, "net_spin_moment_μB_per_formula_unit": 17.5}, "without_it_on_the_same_k_points": {"sizes_of_spin_moments_μB": {"Am": 5.48}, "net_spin_moment_μB_per_formula_unit": 18.0}, "list_of_orders": [{"order": "parallel spins", "energy_meV_per_magnetic_atom": 0}, {"order": "spins opposed in all of the Am2–Am3 pairs at 3.81 Å, all at 3.86 Å, all at 3.89 Å, all of the Am1–Am3 pairs at 3.91 Å, none of the Am1–Am2 pairs at 5.29 Å, none of the Am1–Am1 pairs at 5.44 Å and none of the Am2–Am2 pairs at 5.44 Å", "energy_meV_per_magnetic_atom": 4.0}, {"order": "spins opposed in none of the Am2–Am3 pairs at 3.81 Å, none at 3.86 Å, none at 3.89 Å, half of the Am1–Am3 pairs at 3.91 Å, half of the Am1–Am2 pairs at 5.29 Å, none of the Am1–Am1 pairs at 5.44 Å and none of the Am2–Am2 pairs at 5.44 Å", "energy_meV_per_magnetic_atom": 4.1}]}, "structure": {"cell": {"a": 5.436, "b": 7.771, "c": 5.479, "beta": 90.39}, "sites": [["La", "1a", 0.0035, 0, 0.0086], ["Ga", "2c", 0.0088, 0.2516, 0.5415], ["Ga", "2c", 0.509, 0.2516, 0.0397], ["Am", "1a", 0.513, 0, 0.5039], ["Am", "1b", 0.0125, 0.5, 0.0775], ["Am", "1b", 0.5055, 0.5, 0.5749], ["O", "1a", 0.0803, 0, 0.5523], ["O", "1a", 0.4489, 0, 0.0542], ["O", "1b", 0.5807, 0.5, 0.0229], ["O", "1b", 0.9387, 0.5, 0.5262], ["O", "2c", 0.2112, 0.2883, 0.8393], ["O", "2c", 0.3066, 0.284, 0.3391], ["O", "2c", 0.7091, 0.2155, 0.7393], ["O", "2c", 0.8048, 0.2201, 0.2442]], "relaxed_in": "r²SCAN", "starting_structure": "a guess, made by putting other elements into another crystal's structure, with its cell estimated from like compounds, by learned potentials and a fit to DFT's volumes"}, "ground_state": {"method": "r²SCAN", "program": "dft", "energy_above_hull_meV_per_atom": 30}, "notes_on_the_results": {"notes": ["By their coarse meshes of k-points, the list's energies can be several meV off.", "The pairs that O bridges at over 140° are Am–O–Am at 5.28 to 5.48 Å (161 to 169°).", "This is the lowest state found from 24 collinear starts. The list's distances and energies, per Am, are from rougher runs with fewer k-points, on the structure relaxed from parallel spins. With the full k-points, and relaxed only where that promised a gain, the best other state lies 4.0 meV per Am higher. The list leaves out further states, from +4.8 up."]}}